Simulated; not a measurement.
{"formula": "CaLa2MnO6", "space_group": "R-3", "property": "magnetic ordering temperature, exchange couplings and magnons", "method": {"name": "r²SCAN+U (U = 1.7 eV on Mn) fit to collinear orders' energies, with a classical Monte Carlo", "program": "The DFT code and UppASD 6.0.2", "known_error": "On oxides and fluorides with a U it was mostly too low, and came within a quarter of the measured ordering temperature for 7 of 9 in our first test but only 1 of 11 in a second, where it gave 0.1 to 2 times the measured one, and it was far too high for a ferromagnetic iodide."}, "notes": ["These values belong to the calculated collinear order, which may well not be the real one, and another order would have others.", "The couplings are from the energies of collinear orders, with the relaxed crystal held. 12 runs were made, in cells of up to 40 atoms. The k-meshes have 16 to 36 points.", "The model leaves out anisotropy, which can hold a collinear order against a small gain.", "The Curie–Weiss temperature is much rougher than an ordering temperature, and can have the wrong sign where couplings compete.", "A coupling's neighbours are the number of such pairs that an atom of its first site has, on average.", "With the same couplings, quantum spins S would have mean-field and Curie–Weiss temperatures (S + 1)/S times as large as these classical ones.", "With a U the couplings and magnons may still be too strong. Classical spins order too low, which can hide that in the temperature.", "The remaining notes are on the crystal's structure and ground state.", "In our tests on oxides, the gap in r²SCAN with a U missed measured ones by 0.5 eV on average, and was about as often too wide as too narrow.", "r²SCAN+U can choose the wrong magnetic order, or give one to a crystal that really has none."], "caution": "Some of these results are doubtful; see the notes after them.", "values": {"neel_temperature_K": null, "mean_field_temperature_K": null, "curie_weiss_temperature_K": -11, "model_keeps_the_order": false, "magnon_bandwidth_meV": null, "mean_spins_with_what_they_induce_μB": {"Mn": 3.0}, "chief_couplings": [{"pair": "Mn–Mn", "distance_Å": 5.61, "neighbours": 6, "spins": "67% opposed", "J_meV": -0.29}, {"pair": "Mn–Mn", "distance_Å": 5.78, "neighbours": 6, "spins": "67% opposed", "J_meV": -0.19}, {"pair": "Mn–Mn", "distance_Å": 8.05, "neighbours": 6, "spins": "parallel", "J_meV": -0.01}]}, "structure": {"cell": {"a": 5.783, "c": 13.513}, "sites": [["Ca", "3a", 0, 0, 0], ["La", "6c", 0, 0, 0.2577], ["Mn", "3b", 0, 0, 0.5], ["O", "18f", 0.0385, 0.4309, 0.2478]], "relaxed_in": "r²SCAN+U (U = 1.7 eV on Mn)", "starting_structure": "a calculated one from the Materials Project"}, "ground_state": {"method": "r²SCAN+U", "program": "dft", "energy_above_hull_meV_per_atom": 13, "magnetic_order": "antiferromagnetic"}, "notes_on_the_results": {"notes": ["They are fitted to E = −Σ J e·e over pairs of unit vectors, so a positive J favours parallel spins. There are 3 couplings, out to 8.1 Å, which take in those of longer bonds. The fit misses the energies by 0.01 meV per spin, where those energies span 1.9 meV per spin.", "All of one atom's couplings add up to: Mn +0.90 meV. In such a sum each counts as positive where it favours this order. In the model, parallel spins lie 1.9 meV per spin above this order, with the structure held.", "Cooled in UppASD, the model ends in a spiral or canted state, 0.04 meV per spin below this order. That gain is 8.8% of the cooled state's energy. In that state the Mn–Mn pairs at 5.61 Å that are parallel in this order have a mean cosine of −1.00, and the Mn–Mn pairs at 5.78 Å that are opposed in this order have a mean cosine of +0.31.", "In a classical Monte Carlo (UppASD) the cooled state orders at 1.2 K, against 3.8 K in mean field. Since that state isn't the collinear order that was calculated, neither of its temperatures is given as a value.", "The remaining notes are on the crystal's structure and ground state.", "The crystal lies 13 meV per atom above another structure of this formula, one from our own calculations in space group P2_1/c."]}, "run_times": {"this_property": ["r²SCAN+U single point, 10 runs (spin-polarised): from 8 s (20 atoms, 36 k-points) to 19 s (40 atoms, 3×3×3 k-mesh) on 16 vCPUs (AMD EPYC), summing to 2.2 min.", "r²SCAN+U single point, 2 runs (20 atoms, 32 k-points, spin-polarised): 12 s each on 4 vCPUs (AMD EPYC).", "UppASD, classical Heisenberg Monte Carlo temperature scan with the model's ground state (2 spins and 18 couplings per cell, supercells of some thousands of spins): 27 s on 16 vCPUs (AMD EPYC).", "Together these used 44 vCPU-minutes."]}}